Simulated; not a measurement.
{"formula": "NbOF3", "space_group": "P2_12_12_1", "property": "relaxed structure and formation energy", "method": {"name": "r²SCAN", "program": "dft", "known_error": "On oxides and halides in our tests, it missed measured formation enthalpies by 0.07 eV per atom and volumes by 1% on average. Its competing phases and elements may have used any of our builds. Put on one zero, their energies agreed within 0.13 meV per atom in nine of ten, but about one magnetic run in fifty ended in another state."}, "notes": ["A learned potential took the relaxation's first steps, and DFT finished it. No distortion of lower symmetry was looked for, except any that an order of spins or orbitals brings, so the crystal may be unstable against one.", "The hull is built from a list of measured and predicted phases of these elements, in the same method. Most of those were relaxed by a learned potential and then loosely by DFT, which in a few left the potential's cell as it was.", "In our tests the cohesive energies of 22 transition metals missed by 0.4 eV per atom on average, and a compound carries its elements' errors in proportion.", "A label such as F1 counts that element's sites, in the structure's order.", "The formation energy is relative to bcc Nb, O₂ molecules and F₂ molecules.", "The relaxed crystal is itself among the listed phases, one from the Materials Project.", "In a wide-gap oxide of Ti, V, Nb, Ta, Mo or W, the gap in r²SCAN is typically 0 to 15% below the measured edge of absorption, by our tests."], "values": {"formation_energy_eV_per_atom": -3.259, "energy_above_hull_meV_per_atom": 0, "cohesive_energy_eV_per_atom": 5.64, "band_gap_eV": 4.33, "gap_is_direct": false, "least_direct_gap_eV": 4.35, "density_g_per_cm3": 4.14, "volume_Å3_per_atom": 13.3, "magnetic_order": "none", "dimensions_of_bonding": 3, "is_polar": false, "nearest_neighbours_Å": {"Nb–O": 1.8, "Nb–F": 1.86}, "neighbours": {"Nb": "2 O at 1.80 and 2.02 Å and 4 F (2 at 1.86, 1 at 2.00 and 1 at 2.24 Å) [NbO₂F₄ octahedron, uneven bonds, angles 79 to 101°]", "O": "2 Nb at 1.80 and 2.02 Å (166° apart)", "F1": "1 Nb at 1.86 Å", "F2": "2 Nb at 2.00 and 2.24 Å (149° apart)", "F3": "1 Nb at 1.86 Å"}, "shortest_distances_of_other_pairs_Å": {"Nb–Nb": 3.79}, "lowest_mixture_of_other_formulas": [{"formula": "NbF5", "space_group": "C2/m", "share_of_atoms": 0.6, "formation_energy_eV_per_atom": -3.339, "structure_is_from": "the Materials Project"}, {"formula": "NbO2F", "space_group": "P3_121", "share_of_atoms": 0.4, "formation_energy_eV_per_atom": -3.098, "structure_is_from": "our own calculations"}], "energy_above_that_mixture_meV_per_atom": -16}, "structure": {"cell": {"a": 4.983, "b": 5.74, "c": 9.299}, "sites": [["Nb", "4a", 0.1484, 0.0887, 0.1433], ["O", "4a", 0.0149, 0.38, 0.2425], ["F", "4a", 0.027, 0.8749, 0.7385], ["F", "4a", 0.1473, 0.6592, 0.4954], ["F", "4a", 0.2119, 0.1161, 0.5071]], "relaxed_in": "r²SCAN", "before_relaxation": {"source": "a calculated one from the Materials Project", "space_group": "P2_12_12_1", "cell": {"a": 4.978, "b": 5.77, "c": 9.328}, "sites": [["Nb", "4a", 0.1503, 0.0842, 0.142], ["O", "4a", 0.0134, 0.3722, 0.2438], ["F", "4a", 0.0186, 0.8817, 0.7378], ["F", "4a", 0.1499, 0.6567, 0.4972], ["F", "4a", 0.2083, 0.1178, 0.5012]]}}, "notes_on_the_results": {"notes": ["Through its 2 O and 4 F, Nb shares corners with 4 Nb (Nb–O/F–Nb 149 to 166°).", "Another structure of this formula, one from our own calculations in space group Cmcm, lies 4 meV per atom below the crystal, which counts as a tie, and has nearly the same volume.", "No moments survive from a start with parallel spins.", "The band gap is indirect, from Γ to the zone-boundary point k = (0, 0, 0.5). The least direct gap lies at a point near k = (0.38, 0, 0.08). Here k is in the reciprocal axes of the conventional cell."]}, "run_times": {"relaxation_and_ground_state": ["The learned potential PET-MAD, first guess at the structure, which DFT may not use (20 atoms): 15 s on 4 vCPUs (AMD EPYC).", "r²SCAN single point, 2 runs (20 atoms): 29 s (36 k-points, spin-polarised) and 33 s (144 k-points) on 4 vCPUs (AMD EPYC).", "r²SCAN relaxation (20 atoms, 36 k-points, 7 steps): 29 s on 4 vCPUs (AMD EPYC).", "r²SCAN single point with band energies (20 atoms, 36 k-points, bands at 73 k-points): 17 s on 16 vCPUs (AMD EPYC).", "r²SCAN single point with band energies, 2 runs (20 atoms, 36 k-points): 23 s (bands at 31 k-points) and 25 s (bands at 34 k-points) on 4 vCPUs (AMD EPYC).", "Together these used 15 vCPU-minutes."]}}